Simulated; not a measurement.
{"formula": "MnSeO4·5H2O", "space_group": "P-1", "property": "refractive index and optical absorption", "method": {"name": "r²SCAN+U+rVV10 by independent particles, moved to HSE06's gap, without excitons, local fields, phonons or spin–orbit coupling", "program": "dft", "known_error": "We have no test on magnets, and in our tests on 54 other crystals with direct gaps over 1.2 eV, it missed the refractive index measured below the gap by 3% on average."}, "notes": ["In a magnet one shift for all transitions is crude, and those within an ion's own shell, which colour many such crystals, are missing. Local fields would lower the index and the absorption most for light polarised perpendicular to its chains.", "The onsets share the error of HSE06's gap. We have no test on such salts of divalent manganese, and in our tests on ten ionic halides without moments, to which it gave 4 to 6 eV, HSE06 was 1.1 to 2.6 eV narrower than the measured band gap.", "The remaining notes are on the crystal's structure and ground state.", "In our tests on oxides of divalent Mn or Ni, the gap in r²SCAN with a U was mostly too narrow, by up to 1.8 eV.", "r²SCAN+U+rVV10 can choose the wrong magnetic order, or give one to a crystal that really has none."], "caution": "Some of these results are doubtful; see the notes after them.", "structure": {"cell": {"a": 6.235, "b": 6.333, "c": 10.614, "alpha": 76.39, "beta": 82.23, "gamma": 70.71}, "sites": [["Mn", "1a", 0, 0, 0], ["Mn", "1g", 0, 0.5, 0.5], ["H", "2i", 0.103, 0.3219, 0.0973], ["H", "2i", 0.1304, 0.1481, 0.7102], ["H", "2i", 0.1656, 0.6207, 0.8774], ["H", "2i", 0.2231, 0.8012, 0.5112], ["H", "2i", 0.2526, 0.6203, 0.6442], ["H", "2i", 0.2621, 0.9362, 0.2977], ["H", "2i", 0.2955, 0.1089, 0.3702], ["H", "2i", 0.3592, 0.1518, 0.6301], ["H", "2i", 0.3599, 0.1739, 0.8678], ["H", "2i", 0.447, 0.901, 0.8911], ["Se", "2i", 0.3573, 0.5244, 0.211], ["O", "2i", 0.0275, 0.7285, 0.9088], ["O", "2i", 0.1491, 0.7033, 0.5752], ["O", "2i", 0.174, 0.7841, 0.1757], ["O", "2i", 0.1947, 0.1879, 0.6229], ["O", "2i", 0.2918, 0.4038, 0.3604], ["O", "2i", 0.3146, 0.0354, 0.8986], ["O", "2i", 0.3402, 0.9462, 0.3685], ["O", "2i", 0.3538, 0.367, 0.1092], ["O", "2i", 0.3866, 0.4498, 0.7933]], "relaxed_in": "r²SCAN+U+rVV10 (U = 1.7 eV on Mn)", "starting_structure": "a measured one from the Crystallography Open Database"}, "values": {"refractive_index_at_long_wavelengths": 1.58, "electronic_permittivity": 2.48, "refractive_index_at_589_nm": 1.59, "refractive_index_at_589_nm_by_polarisation": {"at 37° from c": 1.58, "at 52° from b": 1.59, "at 52° from a": 1.6}, "birefringence_at_long_wavelengths": 0.017, "birefringence_at_589_nm": 0.019, "abbe_number": 55, "onset_of_direct_absorption_at_1_per_μm_eV": 4.92, "onset_above_band_gap_eV": 0.86, "onset_of_direct_absorption_at_10_per_μm_eV": 7.26, "direct_absorption_at_589_nm_per_μm": 0, "efficiency_of_an_ideal_solar_cell_0.5_μm_thick_by_direct_absorption_percent": 0.0}, "ground_state": {"method": "r²SCAN+U+rVV10", "program": "dft", "energy_above_hull_meV_per_atom": 14, "magnetic_order": "ferromagnetic", "kind_of_order_is_decided_in_this_method": false}, "notes_on_the_results": {"notes": ["Every transition is moved up by 1.28 eV, which makes the least direct gap 4.06 eV, as in HSE06. That is also its band gap.", "The transition across r²SCAN+U+rVV10's least direct gap, at Γ, is forbidden or nearly so: its Kane energy 2|p|²/m is under 0.01 eV. The first transition at that point whose mean Kane energy is 1 eV or more lies 2.83 eV higher.", "Direct absorption that is under 1 per μm, but can still matter in a thick piece, begins at the least direct gap of 4.06 eV.", "Some polarisation reaches 1 per μm at 4.74 eV, but from 5.99 to 6.34 eV none does, and only at 6.68 eV do they all. The first polarisation lies at 39° from c and the last at 29° from a, 76° apart. In between, the strongest absorption falls back to 0.21 per μm, at 6.04 eV.", "Up to 11 eV, the mean ε₂, smoothed, has peaks of 0.39 at 5.6 eV, 1.5 at 8.2 eV and 2.1 at 10.3 eV.", "A weaker band lies below the main absorption, and the onset at 1 per μm may be either's.", "The remaining notes are on the crystal's structure and ground state.", "The magnetic order is undecided, since the lowest states are too close to rank with confidence.", "The gap depends on the order: in r²SCAN+U+rVV10 and on the same k-points, another state, with opposed spins and no net moment, has a gap that is 0.08 eV wider."]}, "run_times": {"this_property": ["HSE06 single point with band energies (42 atoms, 24 k-points, bands at 4 k-points, spin-polarised): 78 s on 16 vCPUs (AMD EPYC).", "r²SCAN+U+rVV10 single point with independent-particle optics, 2 runs (42 atoms, 108 k-points, spin-polarised): 2.4 min (1 k-point for the optics, 68 empty bands) and 41 min (107 empty bands) on 16 vCPUs (AMD EPYC).", "Together these used 12 vCPU-hours."]}}